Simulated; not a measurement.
{"formula": "Sr2MgSnO5", "space_group": "Cmc2_1", "property": "refractive index and optical absorption", "method": {"name": "r²SCAN by independent particles, moved to HSE06's gap, without excitons, local fields, phonons or spin–orbit coupling", "program": "dft", "known_error": "In our tests on 54 crystals with direct gaps over 1.2 eV, it missed the refractive index measured below the gap by 3% on average, while Abbe numbers were about a quarter too high, and absorption near the edge was often only half the measured."}, "notes": ["The onsets share the error of HSE06's gap. In our tests on 31 oxides and halides of Zn, Cd, Ga, In, Ge, Sn or Sb, HSE06's gap was nearly always narrower than the measured one, by 0.55 eV on average.", "The remaining notes are on the crystal's structure and ground state.", "The gap in r²SCAN is typically 20 to 30% too narrow, by our tests."], "structure": {"cell": {"a": 3.326, "b": 13.493, "c": 11.055}, "sites": [["Sr", "4a", 0, 0.0913, 0], ["Sr", "4a", 0, 0.1382, 0.3762], ["Mg", "4a", 0, 0.4681, 0.2242], ["Sn", "4a", 0, 0.2161, 0.6567], ["O", "4a", 0, 0.064, 0.6375], ["O", "4a", 0, 0.2747, 0.0297], ["O", "4a", 0, 0.3069, 0.2744], ["O", "4a", 0, 0.3667, 0.6795], ["O", "4a", 0, 0.4945, 0.8922]], "relaxed_in": "r²SCAN", "starting_structure": "a calculated one from the Alexandria database"}, "values": {"refractive_index_at_long_wavelengths": 1.86, "electronic_permittivity": 3.45, "refractive_index_at_589_nm": 1.89, "refractive_index_at_589_nm_by_polarisation": {"along a": 1.92, "along b": 1.91, "along c": 1.85}, "birefringence_at_long_wavelengths": 0.063, "birefringence_at_589_nm": 0.066, "abbe_number": 35, "onset_of_direct_absorption_at_1_per_μm_eV": 4.05, "onset_above_band_gap_eV": 0.27, "onset_of_direct_absorption_at_10_per_μm_eV": 5.16, "direct_absorption_at_589_nm_per_μm": 0, "efficiency_of_an_ideal_solar_cell_0.5_μm_thick_by_direct_absorption_percent": 0.0}, "ground_state": {"method": "r²SCAN", "program": "dft", "energy_above_hull_meV_per_atom": 108, "magnetic_order": "none"}, "notes_on_the_results": {"notes": ["Every transition is moved up by 0.99 eV, which makes the least direct gap 3.95 eV, as in HSE06. The band gap in HSE06 is 3.79 eV, and without phonons nothing is absorbed between the two.", "The transition across r²SCAN's least direct gap, at Γ, is forbidden or nearly so: its Kane energy 2|p|²/m is under 0.01 eV. The first transition at that point whose mean Kane energy is 1 eV or more lies 0.08 eV higher.", "The polarisations' onsets lie close together: their spread, from where one reaches 1 per μm to where all do, is 0.08 eV.", "Up to 11 eV, the mean ε₂, smoothed by 0.1 eV, has a peak of 4.1 at 8.9 eV."]}, "run_times": {"this_property": ["HSE06 single point with band energies (18 atoms, 40 k-points, bands at 3 k-points): 33 s on 16 vCPUs (Intel Xeon).", "r²SCAN single point with independent-particle optics (18 atoms, 80 k-points, 40-point k-mesh for the optics, 148 bands, k·p interpolation between the k-points): 80 s on 4 vCPUs (AMD EPYC).", "r²SCAN single point with independent-particle optics (18 atoms, 80 k-points, 1 k-point for the optics, 49 empty bands): 65 s on 4 vCPUs (AMD EPYC).", "Together these used 18 vCPU-minutes."]}}